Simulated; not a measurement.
{"formula": "LiCa2Si3", "space_group": "Pnnm", "property": "surface energy and work function", "of": {"face": "(1 0 0)", "terminations": ["Ca, with Si at 0.70 Å beneath it as cut", "Li, with Si at 0.33 Å beneath it as cut"]}, "method": {"name": "r²SCAN on a slab", "program": "dft", "known_error": "In our r²SCAN tests, work functions were 0.2 eV too low on average and up to 0.7 (37 faces of 16 crystals), and five elements' mean surface energies within 21% of measurement; compounds' are untested."}, "notes": ["The surface stress is rough: in our test on one face of a metal, it went from 0.8 to 1.9 N/m with the mesh and the thickness.", "The slab's two sides differ, so its energy and stress are their means, and any pair of numbers is in the order of the terminations.", "The slab is bare and stoichiometric. A learned potential (PET-OMat) chose its cut and starting positions, from which r²SCAN relaxed it, with its middle held. A reconstruction may have been missed, and no other thickness was tried."], "caution": "The crystal's structure or ground state is in some doubt; see the notes after the results.", "values": {"mean_surface_energy_J_per_m2": 1.1, "work_function_eV": [3.67, 3.6], "mean_tensile_surface_stress_averaged_over_directions_N_per_m": 1.0, "outer_atoms_move_out_from_slab_middle_A": [{"Ca": -0.17}, {"Li": 0.05}]}, "structure": {"cell": {"a": 10.496, "b": 11.23, "c": 4.378}, "sites": [["Li", "4g", 0.1398, 0.2186, 0], ["Ca", "4g", 0.178, 0.9265, 0], ["Ca", "4g", 0.4495, 0.1507, 0], ["Si", "4g", 0.1081, 0.4609, 0], ["Si", "4g", 0.2446, 0.6329, 0], ["Si", "4g", 0.4651, 0.5985, 0]], "relaxed_in": "r²SCAN", "starting_structure": "a measured one from the Crystallography Open Database", "slab": {"atoms": 24, "thickness_A": 10.5, "surface_cell": {"a": 4.38, "b": 11.23, "gamma": 90.0}}}, "ground_state": {"method": "r²SCAN", "program": "dft", "energy_above_hull_meV_per_atom": 0, "magnetic_order": "none"}, "notes_on_the_results": {"notes": ["The cut breaks 16.3 Ca–Si (3.00 to 3.28 Å), 6.1 Li–Ca (3.31 to 3.34 Å), 4.1 Li–Si (2.68 Å) and 4.1 Si–Si (2.35 to 2.41 Å) bonds per nm², besides 6.1 Li–Ca (3.71 to 3.73 Å) contacts, for the two new faces together.", "Another cut of this face gives 1.12 J/m², as the mean of its two sides.", "The remaining notes are on the crystal's structure and ground state.", "Learned potentials relaxed some other structures of this formula and put them higher, and DFT didn't calculate them, so one may still be lower."]}, "run_times": {"this_property": ["The learned potential PET-OMat, first guess at the structure, which DFT may not use (24 atoms): 9 s on 4 vCPUs (AMD EPYC).", "The learned potential PET-OMat, screening and relaxations of candidate slabs, 3 runs (at most 112 atoms): from 63 s (1 face) to 9.5 min (14 faces) on 16 vCPUs (AMD EPYC), summing to 13 min.", "r²SCAN relaxation in a fixed cell, 5 runs (cell with vacuum): from 31 s (24 atoms, 36 k-points, 4 steps) to 85 s (48 atoms, 20 k-points, 7 steps) on 16 vCPUs (AMD EPYC), summing to 4.5 min.", "r²SCAN single point, 9 runs: from 25 s (24 atoms, 455 k-points) to 83 s (48 atoms, 52 k-points, cell with vacuum) on 16 vCPUs (AMD EPYC), summing to 6.3 min.", "Together these used 6.3 vCPU-hours.", "These runs were for 5 cuts of its faces together."]}}